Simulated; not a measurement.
{"series": "Zr(cyclo[C(CH2)CHCHCHCH])*, on the clean faces of conductors", "what_changes": "the face", "about": "These values are gathered from the members' own records, and the series may have further members that aren't given here. A pair of members is compared in the methods that have both. The methods disagree on it if two put it in opposite orders, each by more than any stated margin, and it's otherwise too close to tell if one is within that margin. Signs are counted likewise. A percentage is null where the mean size is within the margin. Agreement between methods doesn't show that they're right.", "quantities": [{"quantity": "the energy of Zr(solid) + 6 CH4(g) → Zr(cyclo[C(CH2)CHCHCHCH])* + 9 H2(g), in eV", "methods_and_checks": ["Plane-wave PAW DFT. rev-vdW-DF2 made the structures and vibrations, from starts that learned potentials proposed, and r²SCAN+rVV10, optB88-vdW and RPBE are single points on those structures. optB88-vdW is close kin to rev-vdW-DF2, so their agreement shows little, and RPBE has no dispersion, so it binds large fragments too weakly. A star marks what is adsorbed. Each fragment is alone in its cell on a clean face, where a film that grows is crowded and rough. Energies are electronic, with no zero-point energy unless they say so. Against 9 binding energies of H, O and small molecules on Ru, Rh and Ir, derived from measurements, the mean absolute error was 0.33 eV (29% of the mean size) in rev-vdW-DF2, 0.49 (43%) in r²SCAN+rVV10, 0.33 (29%) in optB88-vdW and 0.29 (25%) in RPBE. In rev-vdW-DF2, all of them were too strong. RPBE's error is mostly that of NH₃ and two alkanes, which it binds too weakly or not at all. In rev-vdW-DF2, 7 differences between them of over 0.2 eV (0.61 on average) were 25% off, and 100% had the right sign. So rev-vdW-DF2 missed our pass mark (0.2 eV and 25%, with differences under 50% off and 85% right in sign). Trends between faces are barely tested. No measured case had a halogen, a precursor or a large ligand, or was on Mo or a compound. In all 26 whole reactions that were checked against tabulated enthalpies (of metal halides, carbonyls and RuO₄), all four methods put the way from the gaseous precursor to the film too far uphill, by a mean 1.6 to 1.9 eV a molecule (47% to 57% of the mean size). Their spread doesn't show this error, and how it's shared among the steps is unknown."], "members": [{"member": "D0₂₃-ZrAl₃(110)", "rev-vdW-DF2": 4.44, "r²SCAN+rVV10": 5.06, "optB88-vdW": 4.42, "RPBE": 5.78}, {"member": "ZrSi₂(021)", "rev-vdW-DF2": 3.59, "r²SCAN+rVV10": 4.16, "optB88-vdW": 3.59, "RPBE": 5.14}], "agreement": {"margin": 0.05, "all methods but RPBE": {"on_each_member's_sign": {"agree": 2, "disagree": 0}, "on_each_pair's_order": {"agree": 1, "disagree": 0}}, "all methods": {"on_each_member's_sign": {"agree": 2, "disagree": 0}, "on_each_pair's_order": {"agree": 1, "disagree": 0}}, "r²SCAN+rVV10 against rev-vdW-DF2": {"on_each_member's_sign": {"agree": 2, "disagree": 0}, "on_each_pair's_order": {"agree": 1, "disagree": 0}, "mean_difference": 0.595, "mean_absolute_difference_as_percent_of_the_mean_size": 14.8, "mean_absolute_difference_in_changes_between_members_as_percent_of_their_mean_size": 5.9}, "optB88-vdW against rev-vdW-DF2": {"on_each_member's_sign": {"agree": 2, "disagree": 0}, "on_each_pair's_order": {"agree": 1, "disagree": 0}, "mean_difference": -0.01, "mean_absolute_difference_as_percent_of_the_mean_size": 0.2, "mean_absolute_difference_in_changes_between_members_as_percent_of_their_mean_size": 2.4}, "RPBE against rev-vdW-DF2": {"on_each_member's_sign": {"agree": 2, "disagree": 0}, "on_each_pair's_order": {"agree": 1, "disagree": 0}, "mean_difference": 1.44, "mean_absolute_difference_as_percent_of_the_mean_size": 36.0, "mean_absolute_difference_in_changes_between_members_as_percent_of_their_mean_size": 24.7}}}]}